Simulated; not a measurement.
{"formula": "Sr12Au5N2", "space_group": "C2/m", "property": "Bader charges", "method": {"name": "r²SCAN, with Bader's analysis of the density", "program": "our DFT code", "known_error": "In our tests on over 100 crystals, our DFT code's and VASP's mean charges of an element differed by 0.01 e in the median, and by about 0.3 e at most, in perchlorates, where our DFT code's match a calculation with all the electrons."}, "notes": ["Sites are numbered by element in the order of the structure's list, and are given only where an element's atoms differ by 0.05 e or more.", "A Bader charge is not an oxidation state: in a salt it's usually smaller, and in an alloy it also counts how the atoms share the space.", "Our own script averages the atoms' charges, and gives any maximum of the density on a bond between two like atoms of a non-metal or metalloid to those atoms.", "Electrons between the atoms, as in an electride, count as an atom's unless the density has a maximum there.", "The values leave out spin–orbit coupling."], "values": {"mean_charges_e": {"Sr": 1.23, "Au": -2.14, "N": -2.06}, "charges_of_unlike_sites_e": {"Sr1": 1.21, "Sr2": 1.32, "Sr3": 1.23, "Sr4": 1.21, "Au1": -2.27, "Au2": -2.03, "Au3": -2.19}, "mean_basin_volumes_Å3": {"Sr": 25.3, "Au": 57.8, "N": 24.2}}, "structure": {"cell": {"a": 17.096, "b": 7.978, "c": 9.829, "beta": 106.86}, "sites": [["Sr", "4i", 0.0024, 0, 0.3224], ["Sr", "4i", 0.4999, 0, 0.6842], ["Sr", "8j", 0.1493, 0.2493, 0.0725], ["Sr", "8j", 0.1592, 0.2577, 0.5819], ["Au", "2a", 0, 0, 0], ["Au", "4i", 0.307, 0, 0.1484], ["Au", "4i", 0.3102, 0, 0.6601], ["N", "4h", 0, 0.2456, 0.5]], "relaxed_in": "r²SCAN", "starting_structure": "a calculated one from the Alexandria database"}, "ground_state": {"method": "r²SCAN", "program": "our DFT code", "energy_above_hull_meV_per_atom": 43, "magnetic_order": "none"}, "run_times": {"this_property": ["Our DFT code, r²SCAN single point with Bader charges (19 atoms, 135 k-points): 17 s on 16 vCPUs (AMD EPYC)."]}}